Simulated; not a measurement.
{"formula": "CaWO4", "space_group": "P2/c", "property": "spin–orbit splittings at the band edges", "method": {"name": "r²SCAN with spin–orbit coupling", "program": "dft", "known_error": "In our tests on 11 semiconductors with no atom heavier than tellurium, r²SCAN's split-off energies were typically 5% under the measured ones (in Carrier and Wei, arXiv:cond-mat/0403409), while its gaps are usually too narrow, and its spin splittings have had only one test against measurement (Sakano et al., arXiv:1205.3005)."}, "notes": ["The bands, and so the gap, were made self-consistent with spin–orbit coupling, with no atom moved.", "The crystal has an inversion, which with time reversal keeps every level twofold, so no band's spins are split.", "Coordinates of k are in the reciprocal axes of the conventional cell.", "The remaining notes are on the crystal's structure and ground state.", "In a wide-gap oxide of Ti, V, Nb, Ta, Mo or W, the gap in r²SCAN is typically 0 to 15% below the measured edge of absorption, by our tests."], "caution": "The crystal's structure or ground state is in some doubt; see the notes after the results.", "structure": {"cell": {"a": 5.161, "b": 5.713, "c": 5.189, "beta": 94.28}, "sites": [["Ca", "2e", 0, 0.2209, 0.25], ["W", "2f", 0.5, 0.6844, 0.25], ["O", "4g", 0.2647, 0.1157, 0.6121], ["O", "4g", 0.2901, 0.4169, 0.0164]], "relaxed_in": "r²SCAN", "starting_structure": "a guess, made by putting other elements into another crystal's structure, and relaxing or resizing it with learned potentials"}, "values": {"r²SCAN_gap_without_the_coupling_eV": 3.86, "r²SCAN_gap_with_the_coupling_eV": 3.84, "valence_top_at": "Γ", "conduction_bottom_at": "near k = (0.22, 0.5, 0.22)", "valence_spin_splitting_meV": 0, "valence_spin_splitting_coefficient_α_eV_Å": 0, "conduction_spin_splitting_meV": 0, "conduction_spin_splitting_coefficient_α_eV_Å": 0}, "ground_state": {"method": "r²SCAN", "program": "dft", "energy_above_hull_meV_per_atom": 33, "magnetic_order": "none"}, "notes_on_the_results": {"notes": ["Without the coupling, neither edge is a threefold level that lies clear of the other bands, so no split-off energy is given.", "The remaining notes are on the crystal's structure and ground state.", "The crystal lies 33 meV per atom above another structure of this formula, a measured one (COD 9009627) in space group I4_1/a."]}, "run_times": {"this_property": ["r²SCAN+SOC single point with band energies (12 atoms, 60 k-points, with a search for the band edges over many further k-points): 13 s on 16 vCPUs (AMD EPYC)."]}}